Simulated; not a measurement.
{"formula": "Cs2PdBr3F", "space_group": "Amm2", "property": "effective masses", "method": {"name": "r²SCAN+rVV10 without spin–orbit coupling or phonons, as the bare bands' conductivity masses, averaged over each edge's carriers at 300 K", "program": "The DFT code and BoltzTraP2 26.3.1"}, "notes": ["A carrier's mass is the harmonic mean over directions.", "The distance to the next band is the least at one k-point, among the states within 0.1 eV of the edge.", "Coordinates of k are in the reciprocal axes of the conventional cell.", "The remaining notes are on the crystal's structure and ground state.", "In our tests on compounds of Rh, Ir, Pd, Pt or Au with oxygen or a halogen, the gap in r²SCAN+rVV10 was typically 30 to 50% narrower than HSE06's, which may itself be too wide."], "caution": "Some of these results are doubtful; see the notes after them.", "values": {"electron_mass_mₑ": 1.0, "electron_masses_by_direction_mₑ": {"along b": 0.55, "along c": 1.0, "along a": 19}, "electron_density_of_states_mass_mₑ": 1.9, "effective_density_of_conduction_states_at_300_K_per_cm3": 6.5e+19, "conduction_bottom_at": "zone-boundary point k = (0, 0, 1)", "distance_to_the_next_conduction_band_eV": 3.39, "hole_mass_mₑ": 6.1, "hole_masses_by_direction_mₑ": {"along a": 2.5, "along b": 24, "along c": 24}, "hole_density_of_states_mass_mₑ": 5.9, "effective_density_of_valence_states_at_300_K_per_cm3": 3.6e+20, "valence_top_at": "zone-boundary point k = (0, 0, 1)", "distance_to_the_next_valence_band_eV": 0.09}, "structure": {"cell": {"a": 4.457, "b": 9.48, "c": 11.312}, "sites": [["Cs", "4d", 0, 0.2067, 0], ["Pd", "2b", 0.5, 0, 0.2479], ["Br", "2b", 0.5, 0, 0.4604], ["Br", "4e", 0.5, 0.2593, 0.2454], ["F", "2b", 0.5, 0, 0.0679]], "relaxed_in": "r²SCAN+rVV10", "starting_structure": "a calculated one, made by putting other elements into a structure from the Materials Project or the Crystallography Open Database and relaxing it with the learned potential PET-OMat"}, "ground_state": {"method": "r²SCAN+rVV10", "program": "dft", "energy_above_hull_meV_per_atom": 23, "magnetic_order": "none"}, "notes_on_the_results": {"notes": ["The gap of these bands, 1.60 eV, is well under HSE06's with spin–orbit coupling, 2.72, so their edges may be other states than the real ones, or have other shapes."], "on_the_method": {"known_error": "We have no test on bands as narrow as its holes', whose masses depend strongly on the functional, and whose real carriers often hop as small polarons."}}, "run_times": {"this_property": ["r²SCAN+rVV10 single point with band energies (7 atoms, 45 k-points, bands at 48 k-points): 20 s on 4 vCPUs (Intel Xeon).", "r²SCAN+rVV10 single point with band energies, 4 runs (7 atoms, 45 k-points): from 5 s (bands at 175 k-points) to 21 s (bands at 320 k-points) on 16 vCPUs, summing to 53 s.", "BoltzTraP2, band interpolation and Boltzmann transport (7 atoms, 5 bands, 436 irreducible k-points): 5 s on 4 vCPUs (AMD EPYC).", "Together these used 16 vCPU-minutes."]}}